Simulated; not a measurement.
{"formula": "Ca2VN3", "space_group": "Cmce", "property": "lattice thermal conductivity", "of": {"temperature_K": 300}, "method": {"name": "harmonic phonons by finite displacements in r²SCAN", "program": "Our DFT code for the forces and phonopy 4.13 for the interpolation, with our own scripts for the force constants and sums", "known_error": "In our tests of r²SCAN, 11 of 136 crystals with a measured structure had an imaginary mode, and in 7 crystals whose lowest mode was at 20i to 73i cm⁻¹, VASP's lay within 9 cm⁻¹ of it."}, "notes": ["The remaining notes are on the crystal's structure and ground state.", "The gap in r²SCAN is typically 20 to 30% too narrow, by our tests."], "caution": "Some of these results are doubtful; see the notes after them.", "values": {"conductivity_W_per_m_K": null}, "structure": {"cell": {"a": 5.542, "b": 10.52, "c": 11.567}, "sites": [["Ca", "8f", 0, 0.045, 0.1469], ["Ca", "8f", 0, 0.1364, 0.5775], ["V", "8f", 0, 0.2496, 0.8392], ["N", "8e", 0.25, 0.3038, 0.25], ["N", "8f", 0, 0.084, 0.3648], ["N", "8f", 0, 0.1581, 0.966]], "relaxed_in": "r²SCAN", "starting_structure": "a guess, made by putting other elements into another crystal's structure, and relaxing or resizing it with learned potentials"}, "ground_state": {"method": "r²SCAN", "program": "our DFT code", "energy_above_hull_meV_per_atom": 9, "magnetic_order": "none"}, "notes_on_the_results": {"notes": ["No conductivity was calculated, since the Boltzmann equation needs every phonon to be real.", "There are imaginary modes at 4 of the 6 wavevectors that were calculated. The lowest calculated mode is 82i cm⁻¹ at Γ. It has 76% of its kinetic energy on N, 14% on Ca and 11% on V. N moves furthest. So the crystal would distort at 0 K, unless zero-point motion prevents it. Heat can make such a structure stable, which harmonic phonons can't show.", "The remaining notes are on the crystal's structure and ground state.", "The crystal lies 9 meV per atom above another structure of this formula, a measured one (COD 8100807) in space group C2/c."]}, "run_times": {"this_property": ["Our DFT code, r²SCAN single point, 97 runs: from 8 s (24 atoms, 64 k-points) to 56 s (48 atoms, 32 k-points) on 16 vCPUs, summing to 38 min.", "Our DFT code, r²SCAN DFPT permittivity and Born charges with their ground state (24 atoms, 48 k-points, further k-points of its own for the field's response): 1.9 min on 16 vCPUs (Intel Xeon).", "phonopy, phonon spectrum and thermal properties from given force constants (24 atoms): 6 s on 4 vCPUs (AMD EPYC).", "phonopy, phonon density of states from given force constants (24 atoms): 3 s on 4 vCPUs (AMD EPYC).", "Together these used 11 vCPU-hours."]}}